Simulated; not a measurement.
{"film": "amorphous In–Ga–Zn oxide (In:Ga:Zn = 2:1:1)", "defect": "an oxygen vacancy", "method": "Plane-wave PAW DFT in VASP 6.6.1, with the potentials In_d, Ga_d_GW, Zn, O and H, at 450 eV, in a periodic amorphous cell of about 72 metal atoms, made self-consistent at the one k-point (¼, ¼, ¼). Each run begins with a rough one in PBEsol, which in a charged cell gives a BRMIX warning, as it starts from neutral atoms. Every run is a single point at a structure that r²SCAN relaxed in our DFT code, in a cell that a learned potential had quenched. A defect's structure is a minimum from a search about one site. It needn't be the lowest there, nor its charge the stable one. The cell has one defect for about 100 O, and a uniform background cancels any charge. Its O are matched to the perfect film's by the least movement, which also names any vacant site, and a distance from the defect is from the nearest of that site and its H. r²SCAN and LAK are meta-GGAs, and HSE06 is a screened hybrid. A shift is a core electron's binding energy, as XPS sees it, less its element's mean in the perfect cell. An initial-state shift has no hole, and is that of the depth of r²SCAN's 1s level, for the metals too. A shift with the hole comes from the cost in total energy of taking an electron from one atom's O 1s, In 3d, Ga 2p or Zn 2p shell and out of the cell, while the valence electrons relax, without spin, and the atoms and the other core electrons are held. That cost less the 1s level's depth is set against its mean over eight O, or two atoms of that metal, drawn at random from the perfect cell, and the difference is added to the initial-state shift. A defect's cell is aligned with the perfect one on the levels of the half of the atoms that lie furthest from the defect. The atoms described are any hydroxyl's O, the nearest metal to any H on metal and, where electrons are trapped, the nearby metal or pair of metals whose spheres gain most s electrons in r²SCAN. Beside an H, those must also match the metals that hold the electrons in our DFT code. If that leaves no O or no metal, the most changed one is added, which is that within 4 Å whose 1s level the defect moves most, up or down. In, Ga and Zn count as bonded to O within 2.65, 2.35 and 2.5 Å, and to H within 2.45, 2.2 and 2.25, and H to O within 1.3.", "film's_making": "The film is modelled by 8 cubic, periodic and stoichiometric cells of 171 atoms, with no surface and no hydrogen of their own. A learned potential cooled each from a melt, at 10 K/ps from 1,900 to 700 K, at no pressure. r²SCAN relaxed the cells to zero pressure, though a cube keeps a shear stress of about 1 GPa, and aged them: it put a vacancy (neutral, and +2) or a proton at each O, or a hydride beside each metal atom, relaxed, undid that and relaxed again, and kept any form that was over 0.04 eV lower with no O–O or metal–metal bond. A wider search can still find lower ones. A sputtered or ALD film isn't made so, and its structure may differ.", "known_errors": "An initial-state shift can have the wrong sign beside a defect: in our first 450 or so defects, r²SCAN's hole added 0.4 to 1.0 eV at a hydroxyl, and took 0.3 to 1.0 eV from a metal with trapped electrons, 0.2 ± 0.1 from a hydride's metal and 0.1 ± 0.2 from an O beside a vacancy. Beside a charged defect that was alone, with no free carriers, the shifts would be roughly 0.2 eV higher for each positive charge and lower for each negative one, which can be 100% of them, and that isn't added. The few drawn atoms leave the zero of the shifts with a hole unsure by about 0.04 eV, or 8% of a shift of 0.5 eV. In five defects' cells, a cutoff of 600 eV or four k-points moved r²SCAN's shifts by at most 0.01 eV, or 2% of their mean size. Between gases, such shifts were within about 5% of those of PySCF with all electrons, though each metal had only two or three gases. No larger cell was tried, and no second code has repeated a film.", "lab_check": "Against hydroxyls' measured O 1s shifts in eight crystalline hydroxides and oxyhydroxides, r²SCAN's were 14% (0.16 eV) off on average, mostly too small, which passes our bar of 25%. LAK's and HSE06's were 12% off. In amorphous InGaZnO₄, ZnGa₂O₄ and ZnAl₂O₄, seven separations of O 1s from a metal's line, less the same in that metal's own oxide, were 92% (0.23 eV) off in r²SCAN, which misses that bar, though the sources themselves scatter by 0.1 to 0.3 eV. The shifts of metal–metal bonds in GaSe and InSe had the right sign and were 33% too small, but are too few for a test. No shift at a vacancy or a hydride was checked.", "series": "XPS shifts: oxygen vacancies in amorphous In–Ga–Zn oxide (In:Ga:Zn = 2:1:1)", "cell": {"name": "cell 1, site 74", "atoms_with_no_defect": "In36 Ga18 Zn18 O99", "side_Å": 13.07, "film's_density_g/cm³": 6.1}, "charge": "0", "metals_about_the_vacant_site_in_the_perfect_film": "In2Zn2", "atoms_within_4_Å_of_the_defect_or_described_below,_by_their_numbers_in_this_cell,_xyz_in_Å": "the vacant site: 0.00 0.00 0.00; Zn 69: -0.63 -1.40 0.35; Zn 58: -0.07 0.71 1.71; In 14: 1.25 -0.04 -1.70; In 4: -1.99 0.78 -1.33; O 83: -1.73 -1.36 -1.44; O 109: -0.23 1.55 -2.15; O 77: -2.48 1.28 0.63; O 142: 1.84 1.22 1.87; O 74: 2.45 1.52 -0.85; O 89: -2.29 -1.63 1.48; O 148: -0.12 -0.69 3.18; O 116: 2.17 -2.00 -1.52; Ga 38: 2.14 2.58 0.64; O 123: -0.87 2.24 2.66; O 166: -0.23 -3.54 0.54; O 117: 2.80 -1.57 1.69; Ga 53: 3.34 0.15 1.68; O 158: 0.62 -1.02 -3.55; O 168: 0.84 3.79 0.34; Zn 64: 1.53 -1.72 3.15", "about_this_form": ["In r²SCAN this form's highest filled level lies 0.3 to 0.7 eV under the conduction edge. "], "atoms": [{"line": "O 1s of atom 77", "is": "the most changed O within 4 Å", "neighbours_(and_how_many_O_each_metal_has)": "In at 2.08 Å (5 O), In at 2.13 Å (6 O), In at 2.16 Å (5 O)", "from_the_defect_Å": 2.86, "in_the_perfect_film": "In at 2.08 Å (5 O), In at 2.11 Å (6 O), In at 2.14 Å (5 O)", "moved_from_there_Å": 0.18, "initial-state_shift_in_r²SCAN_eV": 0.12, "of_which_the_change_from_the_perfect_film_eV": 0.29, "shift_with_the_hole_eV": {"r²SCAN": -0.17, "LAK": -0.18, "HSE06": -0.19}}, {"line": "Zn 2p of atom 69", "is": "a metal with a share of the trapped electrons", "neighbours": "O at 2.02, 2.10 and 2.18 Å; nearest metal Zn at 2.57 Å", "from_the_defect_Å": 1.58, "in_the_perfect_film": "O at 1.91, 1.96, 2.00 and 2.08 Å; nearest metal In at 2.94 Å", "moved_from_there_Å": 0.33, "s_electrons_gained_in_r²SCAN": 0.08, "initial-state_shift_in_r²SCAN_eV": 1.1, "of_which_the_change_from_the_perfect_film_eV": 0.64, "shift_with_the_hole_eV": {"r²SCAN": 0.24, "LAK": 0.28, "HSE06": 0.18}}, {"line": "In 3d of atom 14", "is": "a metal with a share of the trapped electrons", "neighbours": "O at 2.15, 2.18, 2.19, 2.22 and 2.33 Å; nearest metal Ga at 3.06 Å", "from_the_defect_Å": 2.11, "in_the_perfect_film": "O at 2.15, 2.18, 2.19, 2.20, 2.20 and 2.27 Å; nearest metal Ga at 3.03 Å", "moved_from_there_Å": 0.11, "s_electrons_gained_in_r²SCAN": 0.05, "initial-state_shift_in_r²SCAN_eV": 0.28, "of_which_the_change_from_the_perfect_film_eV": 0.37, "shift_with_the_hole_eV": {"r²SCAN": -0.23, "LAK": -0.22, "HSE06": -0.28}}], "other_atoms_within_4_Å": {"columns": "the atom (and its neighbours), its distance from the defect in Å, its initial-state shift in r²SCAN, and the change in that from the perfect film, in eV", "rows": ["Zn 58 (3 O, was 4 O) 1.85 0.59 0.69", "In 4 (5 O) 2.51 0.38 0.24", "O 83 (In2GaZn) 2.63 0.44 0.18", "O 109 (In2Ga) 2.66 0.27 0.27", "O 142 (Ga2Zn) 2.90 0.11 0.04", "O 74 (In2Ga) 3.01 -0.17 0.07", "O 89 (In2GaZn, was InGaZn) 3.18 0.14 0.07", "O 148 (Ga2Zn2) 3.25 0.52 0.06", "O 116 (In2Ga) 3.32 -0.23 0.03", "Ga 38 (4 O) 3.41 -0.28 0.03", "O 123 (InGaZn) 3.58 -0.20 -0.07", "O 166 (In3Zn) 3.59 0.78 -0.24", "O 117 (InGaZn) 3.63 -0.12 -0.05", "Ga 53 (4 O) 3.74 0.16 0.05", "O 158 (In2Zn) 3.75 -0.45 0.03", "O 168 (InGaZn) 3.90 -0.22 -0.03", "Zn 64 (4 O) 3.90 -0.26 -0.01"]}, "initial-state_shifts_in_r²SCAN_of_the_cell's_98_O": {"mean_change_from_the_perfect_film_of_the_13_within_4_Å_eV": 0.05, "greatest_eV": {"here": 0.78, "at_the_same_sites_in_the_perfect_film": 1.03}, "number_over_+0.8_eV": {"here": 0, "at_the_same_sites_in_the_perfect_film": 1}}, "mean_seconds_for_one_hole_on_16_vCPUs,_with_the_last_two_starting_from_r²SCAN's_orbitals": {"the start in PBEsol": 228, "r²SCAN": 324, "LAK": 439, "HSE06": 2087}, "run_times": ["r²SCAN ground state, with core levels and field gradients, in VASP, 2 runs (170 to 171 atoms): 657 to 726 s each on 16 vCPUs (AMD EPYC).", "single points with a core hole in r²SCAN, then LAK, then HSE06, in VASP, 3 runs (170 atoms): 2,800 to 3,517 s each on 16 vCPUs (AMD EPYC, Intel Xeon).", "LAK ground state, with core levels and field gradients, in VASP (170 atoms): 2,157 s on 16 vCPUs (Intel Xeon).", "HSE06 ground state, with core levels and field gradients, in VASP (170 atoms): 2,334 s on 16 vCPUs (AMD EPYC)."]}